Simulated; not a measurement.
{"material": "amorphous Si₈₉Y₁₁ oxide", "family": "silicate glasses and oxynitrides", "design": {"base": "Si", "second": "Y", "second_percent": 11, "third": null, "third_percent": 0, "fourth": null, "fourth_percent": 0, "nitrogen": 0}, "nominal_atomic_percent": {"O": 66.04, "Si": 30.22, "Y": 3.74}, "method": "The learned potential PET-MAD-S 1.6 cooled 6 melts of about 101 atoms (starting temperature 4200 to 4500 K) at 92 to 99 K/ps, with its pressure corrected to DFT's, to 45% of their starting temperature, and then to 300 K in a few ps. r²SCAN+rVV10 then relaxed each glass's atoms and volume at 0 K. Springs kept the hot anions from pairing. So fast a quench leaves more disorder than a real glass has, and the composition may really crystallise or unmix. VASP then calculated the cells in r²SCAN+rVV10 at one k-point, without spin. A cell counts as relaxed if no force is over 0.15 eV/Å. A learned potential proposes how the ions follow a strain or a field, and directions in which it slides are pinned. That can leave one cell's modulus a fifth too high. The moduli are Voigt's averages, an upper bound. Neighbours are counted within 1.32 times the cation's usual distance to its three nearest anions, and their means are over the cations. The mean bond length averages each kind of bond's median. The formation energy is from the elements' crystals and molecules, whose runs had their own cutoff and k-meshes, with no correction. The electrons' responses are plain r²SCAN's. The spectrum is of independent electrons on a finer mesh, with the empty bands raised by HSE06's shift. Tauc's line is fitted where α is 30,000 to 200,000 per cm, and no gap is given where it ends well below the cells' lowest transitions. The index is at 633 nm, from ε∞ in a finite field, with that spectrum's dispersion.", "check_against_measurements": {"summary": "Against measurements on dense films and bulk glasses of oxides and oxynitrides, this method's mean error, and its root-mean-square error in a change, were: density 1% low and 5% (45 cases); Young's modulus 18% low and 21% (29 cases); index 1% high and 3% (34 cases); dielectric constant κ 3% low and 37% (76 cases); Tauc gap 13% low and 23% (31 cases, and 1 with no value). Over amorphous materials of all sorts, they were 1% high and 2% for 50 bond lengths, and 1% high and 13% for 53 coordination numbers. No formation energy or thermal conductivity was compared.", "properties": {"density": {"bar": "met", "least_change_taken_as_resolved": "12%"}, "Young's modulus": {"bar": "missed, with an error in a change of 21% (23% among films), against a bar of 11% and 64% for predicting no change", "least_change_taken_as_resolved": "26%"}, "refractive index": {"bar": "missed, with an error in a change of 4.1% among films, against a bar of 3.5% and 19% for predicting no change", "least_change_taken_as_resolved": "7%"}, "dielectric constant κ": {"bar": "missed, with an error in a change of 37% (45% among films), against a bar of 15% and 90% for predicting no change", "least_change_taken_as_resolved": "57%"}, "Tauc gap": {"bar": "missed, with an error in a change of 23%, against a bar of 9% and 39% for predicting no change", "least_change_taken_as_resolved": "26%"}, "mean bond length": {"bar": "missed, with an error in a change of 2.7% among films, against a bar of 2% and 22% for predicting no change", "least_change_taken_as_resolved": "4%"}, "mean coordination number": {"bar": "missed, with an error in a change of 13% (15% among films), against a bar of 10% and 69% for predicting no change", "least_change_taken_as_resolved": "17%"}}}, "density_g_per_cm3": {"mean": 2.54, "standard_error": 0.049, "cells": 6}, "youngs_modulus_gpa": {"mean": 56.537, "standard_error": 1.3, "cells": 4}, "refractive_index": {"mean": 1.521, "standard_error": 0.01, "cells": 4}, "static_dielectric_constant": {"mean": 5.143, "standard_error": 0.309, "cells": 4}, "tauc_gap_ev": {"mean": 6.632, "standard_error": 0.155, "cells": 4}, "mean_coordination": {"mean": 4.151, "standard_error": 0.021, "cells": 6}, "mean_bond_length_angstrom": {"mean": 1.709, "standard_error": 0.011, "cells": 6}, "formation_energy_ev_per_atom": {"mean": -3.037, "standard_error": 0.006, "cells": 6}, "reuss_lower_bound_on_youngs_modulus_gpa": 46.986, "neighbours": {"O": {"Si": {"number": 1.837, "median_distance_angstrom": 1.619}, "Y": {"number": 0.296, "median_distance_angstrom": 2.268}}, "Si": {"O": {"number": 4.005, "median_distance_angstrom": 1.619}}, "Y": {"O": {"number": 5.364, "median_distance_angstrom": 2.268}}}, "spectrum": {"note": "Near and below the gap it includes the defect states that so fast a quench leaves.", "photon_energy_ev": [5.6, 6.1, 6.6, 7.1, 7.6, 8.1, 8.6, 9.1, 9.6], "epsilon_2": [0.0, 0.003, 0.019, 0.073, 0.187, 0.425, 0.654, 0.873, 1.078]}, "notes_on_the_results": {"remarks": ["Cell 3 gave no elastic constants. They came out unstable, which this method's noise can cause.", "Cell 6 gave no elastic constants.", "HSE06's highest filled and lowest empty levels at Γ, which may be a defect's, lie 5.71, 6.32, 5.89, 5.58 eV apart in the cells. It puts the six levels on each side of the gap 1.19 eV further apart, on average, than r²SCAN does.", "Tauc's line is fitted to the cells' mean r²SCAN spectrum of independent electrons, raised by that much, where α is 30,000 to 200,000 cm⁻¹. α first reaches 10,000 cm⁻¹ at 6.95 eV and 100,000 cm⁻¹ at 8.15 eV.", "The cells' own indices are 1.530, 1.516, 1.543, 1.496, and those cells' mean density is 2.542 g/cm³."]}, "run_times": ["melt and quench on the learned potential PET-MAD-S 1.6 (with VASP's single points, to correct its pressure), 6 runs (98 to 103 atoms): 5,059 to 6,545 s each on 4 vCPUs (AMD EPYC).", "r²SCAN+rVV10 relaxation in VASP, 6 runs (98 to 103 atoms): 278 to 855 s each on 16 vCPUs (AMD EPYC, Intel Xeon).", "r²SCAN response to a field in VASP, 4 runs (100 to 103 atoms): 1,241 to 1,868 s each on 16 vCPUs (AMD EPYC, Intel Xeon).", "r²SCAN+rVV10 force constants in VASP, 4 runs (100 to 103 atoms): 629 to 836 s each on 16 vCPUs (AMD EPYC, Intel Xeon).", "r²SCAN+rVV10 elastic constants in VASP, 5 runs (98 to 103 atoms): 740 to 3,076 s each on 16 vCPUs (AMD EPYC, Intel Xeon).", "HSE06 levels in VASP, 4 runs (100 to 103 atoms): 157 to 246 s each on 16 vCPUs (AMD EPYC, Intel Xeon).", "r²SCAN optical spectrum in VASP, 4 runs (100 to 103 atoms): 540 to 932 s each on 16 vCPUs (AMD EPYC).", "r²SCAN response to a field in VASP (again, by damped steps, as the Born charges had missed their sum rule) (100 atoms): 1,736 s on 16 vCPUs (Intel Xeon).", "r²SCAN+rVV10 elastic constants in VASP, with no result: 735 s on 16 vCPUs (Intel Xeon)."]}